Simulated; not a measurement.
{"material": "amorphous B₀.₇Al₀.₃O₁.₅ on 4H-SiC", "family": "amorphous insulators on GaN and silicon carbide", "design": {"channel": "4H-SiC", "host": "B", "guest": "Al", "share": 0.3, "nitrogen": 0}, "what": "one periodic stack of amorphous B₀.₇Al₀.₃O₁.₅ and 4H-SiC(0001), with two interfaces", "formula": "Al15B35C120H24O87Si120", "method": "Quenched from the melt with the learned potential PET-MAD, and partly relaxed in r²SCAN with the channel's inner planes held. The barriers use this stack's line-up, HSE06 edges for the channel, and dielectric-dependent PBE0 edges for the vibrating glass. The channel is two mirrored halves, whose backs are capped with hydrogen and face each other across a gap.", "check_against_measurements": {"summary": "Barriers for holes were compared with 18 photoemission values from three groups, mostly of simple oxides on GaN. A change of insulator within one group's values was 0.63 eV off, against 1.03 eV for predicting no change, but among the metal oxides alone it was hardly better than predicting no change. Barriers for electrons failed the same check (1.6 eV off, no better than no change), and oxynitrides, the interface's own dipole and the other properties are unchecked.", "properties": {"barrier for holes": {"bar": "missed, with an error in a change of 0.63 eV, where 0.5 was allowed and predicting no change gives 1.03", "least_change_taken_as_resolved": "0.65 eV"}}, "failed": {"barrier for electrons": "an error in a change of 1.63 eV, against a bar of 0.50 and 1.60 for predicting no change"}}, "known_limit": "Against 12 measured cases on GaN and SiC, ten of this method's conduction edges were within about 0.8 eV, as often high as low. MgO's was about 3 eV too low, and that of an oxide of Al and Ti 1.5 eV too high. So a change in the barrier for electrons between insulators was no better than predicting none.", "caveats": ["By our own rule, a cell is partly crystallised if its cations' strongest Bragg peak is over half a perfect crystal's. Glassy ones have 0.15 to 0.4 of it, and some lie between.", "The hybrid's gaps of these glasses can miss those of real films by about 2 eV either way. Silica's is 9.9 eV against a measured 8.9 (Afanas'ev and Stesmans, 2000), and MgO's barriers on GaN are 2.3 eV for holes and 0.1 for electrons, against a measured 1.2 and 2.8 (Supardan and colleagues, 2019)."], "quench_ps": 14.1, "partly_crystallised": false, "strongest_bragg_peak_of_the_cations": 0.153, "barriers_ev": {"electrons": 3.892, "holes": 2.215}, "r2scan_gap_at_one_k_point_ev": 2.562, "largest_force_left_ev_angstrom": 0.111, "structure_from_learned_potential": {"lattice_angstrom": [[9.228, 5.328, 0.0], [-9.228, 5.328, 0.0], [0.0, 0.0, 48.312]], "sites_fractional": [["Si", 0.0023, 0.5022, 0.567], ["Si", 0.1702, 0.8401, 0.5689], ["Si", 0.9995, 0.0027, 0.5675], ["Si", 0.1635, 0.3336, 0.5671], ["Si", 0.3371, 0.6708, 0.5666], ["Si", 0.3361, 0.1747, 0.5664], ["Si", 0.4957, 0.4965, 0.5664], ["Si", 0.6582, 0.8303, 0.5669], ["Si", 0.5031, 0.0041, 0.5643], ["Si", 0.6688, 0.3391, 0.5659], ["Si", 0.8333, 0.6716, 0.5685], ["Si", 0.8238, 0.1649, 0.5678], ["C", 0.1684, 0.671, 0.5553], ["C", 0.3339, 0.0049, 0.5547], ["C", 0.1661, 0.1684, 0.5541], ["C", 0.3307, 0.5001, 0.5541], ["C", 0.4987, 0.8354, 0.5522], ["C", 0.5021, 0.3358, 0.5529], ["C", 0.6644, 0.6658, 0.5549], ["C", 0.8292, 0.9993, 0.5555], ["C", 0.6671, 0.1728, 0.5527], ["C", 0.8362, 0.5059, 0.5548], ["C", 0.0008, 0.8357, 0.5552], ["C", 0.9952, 0.331, 0.5549], ["Si", 0.167, 0.6678, 0.5156], ["Si", 0.3328, 0.0006, 0.5152], ["Si", 0.1664, 0.1669, 0.5151], ["Si", 0.3327, 0.4998, 0.515], ["Si", 0.4998, 0.8333, 0.5142], ["Si", 0.5004, 0.3335, 0.5144], ["Si", 0.6664, 0.6664, 0.5154], ["Si", 0.8325, 0.9999, 0.5156], ["Si", 0.6672, 0.1681, 0.5143], ["Si", 0.834, 0.5014, 0.5153], ["Si", 0.0002, 0.8335, 0.5156], ["Si", 0.9988, 0.3324, 0.5154], ["C", 0.1667, 0.5, 0.5022], ["C", 0.3333, 0.8333, 0.5022], ["C", 0.1667, 1.0, 0.5022], ["C", 0.3333, 0.3333, 0.5022], ["C", 0.5, 0.6667, 0.5022], ["C", 0.5, 0.1667, 0.5022], ["C", 0.6667, 0.5, 0.5022], ["C", 0.8333, 0.8333, 0.5022], ["C", 0.6667, 1.0, 0.5022], ["C", 0.8333, 0.3333, 0.5022], ["C", 0.0, 0.6667, 0.5022], ["C", 0.0, 0.1667, 0.5022], ["Si", 0.1667, 0.5, 0.463], ["Si", 0.3333, 0.8333, 0.463], ["Si", 0.1667, 1.0, 0.463], ["Si", 0.3333, 0.3333, 0.463], ["Si", 0.5, 0.6667, 0.463], ["Si", 0.5, 0.1667, 0.463], ["Si", 0.6667, 0.5, 0.463], ["Si", 0.8333, 0.8333, 0.463], ["Si", 0.6667, 1.0, 0.463], ["Si", 0.8333, 0.3333, 0.463], ["Si", 0.0, 0.6667, 0.463], ["Si", 0.0, 0.1667, 0.463], ["C", 0.1667, 0.6667, 0.4499], ["C", 0.3333, 0.0, 0.4499], ["C", 0.1667, 0.1667, 0.4499], ["C", 0.3333, 0.5, 0.4499], ["C", 0.5, 0.8333, 0.4499], ["C", 0.5, 0.3333, 0.4499], ["C", 0.6667, 0.6667, 0.4499], ["C", 0.8333, 0.0, 0.4499], ["C", 0.6667, 0.1667, 0.4499], ["C", 0.8333, 0.5, 0.4499], ["C", 0.0, 0.8333, 0.4499], ["C", 0.0, 0.3333, 0.4499], ["Si", 0.1667, 0.6667, 0.4109], ["Si", 0.3333, 0.0, 0.4109], ["Si", 0.1667, 0.1667, 0.4109], ["Si", 0.3333, 0.5, 0.4109], ["Si", 0.5, 0.8333, 0.4109], ["Si", 0.5, 0.3333, 0.4109], ["Si", 0.6667, 0.6667, 0.4109], ["Si", 0.8333, 0.0, 0.4109], ["Si", 0.6667, 0.1667, 0.4109], ["Si", 0.8333, 0.5, 0.4109], ["Si", 0.0, 0.8333, 0.4109], ["Si", 0.0, 0.3333, 0.4109], ["C", 1.0, 0.5, 0.398], ["C", 0.1667, 0.8333, 0.398], ["C", 0.0, 0.0, 0.398], ["C", 0.1667, 0.3333, 0.398], ["C", 0.3333, 0.6667, 0.398], ["C", 0.3333, 0.1667, 0.398], ["C", 0.5, 0.5, 0.398], ["C", 0.6667, 0.8333, 0.398], ["C", 0.5, 1.0, 0.398], ["C", 0.6667, 0.3333, 0.398], ["C", 0.8333, 0.6667, 0.398], ["C", 0.8333, 0.1667, 0.398], ["Si", 1.0, 0.5, 0.3588], ["Si", 0.1667, 0.8333, 0.3588], ["Si", 0.0, 0.0, 0.3588], ["Si", 0.1667, 0.3333, 0.3588], ["Si", 0.3333, 0.6667, 0.3588], ["Si", 0.3333, 0.1667, 0.3588], ["Si", 0.5, 0.5, 0.3588], ["Si", 0.6667, 0.8333, 0.3588], ["Si", 0.5, 1.0, 0.3588], ["Si", 0.6667, 0.3333, 0.3588], ["Si", 0.8333, 0.6667, 0.3588], ["Si", 0.8333, 0.1667, 0.3588], ["C", 0.1667, 0.6667, 0.3457], ["C", 0.3333, 0.0, 0.3457], ["C", 0.1667, 0.1667, 0.3457], ["C", 0.3333, 0.5, 0.3457], ["C", 0.5, 0.8333, 0.3457], ["C", 0.5, 0.3333, 0.3457], ["C", 0.6667, 0.6667, 0.3457], ["C", 0.8333, 0.0, 0.3457], ["C", 0.6667, 0.1667, 0.3457], ["C", 0.8333, 0.5, 0.3457], ["C", 0.0, 0.8333, 0.3457], ["C", 0.0, 0.3333, 0.3457], ["H", 0.1667, 0.6667, 0.3236], ["H", 0.3333, 0.0, 0.3236], ["H", 0.1667, 0.1667, 0.3236], ["H", 0.3333, 0.5, 0.3236], ["H", 0.5, 0.8333, 0.3236], ["H", 0.5, 0.3333, 0.3236], ["H", 0.6667, 0.6667, 0.3236], ["H", 0.8333, 0.0, 0.3236], ["H", 0.6667, 0.1667, 0.3236], ["H", 0.8333, 0.5, 0.3236], ["H", 0.0, 0.8333, 0.3236], ["H", 0.0, 0.3333, 0.3236], ["Si", 0.9973, 0.4989, 0.0003], ["Si", 0.169, 0.8386, 0.9997], ["Si", 0.9983, 0.0052, 0.9997], ["Si", 0.1703, 0.3393, 0.001], ["Si", 0.338, 0.6701, 0.9987], ["Si", 0.3276, 0.1623, 0.0011], ["Si", 0.5019, 0.5047, 0.9987], ["Si", 0.6683, 0.8366, 0.0007], ["Si", 0.5014, 0.0052, 0.0005], ["Si", 0.6732, 0.3321, 0.9997], ["Si", 0.8341, 0.6712, 0.9994], ["Si", 0.8352, 0.1671, 0.001], ["C", 0.1671, 0.6686, 0.0109], ["C", 0.3333, 0.001, 0.0138], ["C", 0.1658, 0.1683, 0.0136], ["C", 0.3366, 0.5041, 0.0133], ["C", 0.5017, 0.8377, 0.0128], ["C", 0.5009, 0.3323, 0.0099], ["C", 0.6679, 0.6691, 0.013], ["C", 0.8339, 0.0007, 0.0137], ["C", 0.6691, 0.1685, 0.0138], ["C", 0.8323, 0.5025, 0.0128], ["C", 0.0015, 0.838, 0.012], ["C", 0.001, 0.3356, 0.0133], ["Si", 0.167, 0.667, 0.0514], ["Si", 0.3331, 1.0, 0.0526], ["Si", 0.1662, 0.1665, 0.0525], ["Si", 0.3342, 0.5012, 0.052], ["Si", 0.5003, 0.8339, 0.052], ["Si", 0.5003, 0.3333, 0.0514], ["Si", 0.6667, 0.6671, 0.052], ["Si", 0.8334, 0.9998, 0.0525], ["Si", 0.6671, 0.1671, 0.0525], ["Si", 0.8328, 0.5002, 0.0521], ["Si", 0.0002, 0.8344, 0.0518], ["Si", 0.0002, 0.3339, 0.0523], ["C", 0.1667, 0.5, 0.065], ["C", 0.3333, 0.8333, 0.065], ["C", 0.1667, 1.0, 0.065], ["C", 0.3333, 0.3333, 0.065], ["C", 0.5, 0.6667, 0.065], ["C", 0.5, 0.1667, 0.065], ["C", 0.6667, 0.5, 0.065], ["C", 0.8333, 0.8333, 0.065], ["C", 0.6667, 1.0, 0.065], ["C", 0.8333, 0.3333, 0.065], ["C", 0.0, 0.6667, 0.065], ["C", 0.0, 0.1667, 0.065], ["Si", 0.1667, 0.5, 0.1042], ["Si", 0.3333, 0.8333, 0.1042], ["Si", 0.1667, 1.0, 0.1042], ["Si", 0.3333, 0.3333, 0.1042], ["Si", 0.5, 0.6667, 0.1042], ["Si", 0.5, 0.1667, 0.1042], ["Si", 0.6667, 0.5, 0.1042], ["Si", 0.8333, 0.8333, 0.1042], ["Si", 0.6667, 1.0, 0.1042], ["Si", 0.8333, 0.3333, 0.1042], ["Si", 0.0, 0.6667, 0.1042], ["Si", 0.0, 0.1667, 0.1042], ["C", 0.1667, 0.6667, 0.1173], ["C", 0.3333, 0.0, 0.1173], ["C", 0.1667, 0.1667, 0.1173], ["C", 0.3333, 0.5, 0.1173], ["C", 0.5, 0.8333, 0.1173], ["C", 0.5, 0.3333, 0.1173], ["C", 0.6667, 0.6667, 0.1173], ["C", 0.8333, 0.0, 0.1173], ["C", 0.6667, 0.1667, 0.1173], ["C", 0.8333, 0.5, 0.1173], ["C", 0.0, 0.8333, 0.1173], ["C", 0.0, 0.3333, 0.1173], ["Si", 0.1667, 0.6667, 0.1564], ["Si", 0.3333, 0.0, 0.1564], ["Si", 0.1667, 0.1667, 0.1564], ["Si", 0.3333, 0.5, 0.1564], ["Si", 0.5, 0.8333, 0.1564], ["Si", 0.5, 0.3333, 0.1564], ["Si", 0.6667, 0.6667, 0.1564], ["Si", 0.8333, 0.0, 0.1564], ["Si", 0.6667, 0.1667, 0.1564], ["Si", 0.8333, 0.5, 0.1564], ["Si", 0.0, 0.8333, 0.1564], ["Si", 0.0, 0.3333, 0.1564], ["C", 1.0, 0.5, 0.1693], ["C", 0.1667, 0.8333, 0.1693], ["C", 0.0, 0.0, 0.1693], ["C", 0.1667, 0.3333, 0.1693], ["C", 0.3333, 0.6667, 0.1693], ["C", 0.3333, 0.1667, 0.1693], ["C", 0.5, 0.5, 0.1693], ["C", 0.6667, 0.8333, 0.1693], ["C", 0.5, 1.0, 0.1693], ["C", 0.6667, 0.3333, 0.1693], ["C", 0.8333, 0.6667, 0.1693], ["C", 0.8333, 0.1667, 0.1693], ["Si", 1.0, 0.5, 0.2085], ["Si", 0.1667, 0.8333, 0.2085], ["Si", 0.0, 0.0, 0.2085], ["Si", 0.1667, 0.3333, 0.2085], ["Si", 0.3333, 0.6667, 0.2085], ["Si", 0.3333, 0.1667, 0.2085], ["Si", 0.5, 0.5, 0.2085], ["Si", 0.6667, 0.8333, 0.2085], ["Si", 0.5, 1.0, 0.2085], ["Si", 0.6667, 0.3333, 0.2085], ["Si", 0.8333, 0.6667, 0.2085], ["Si", 0.8333, 0.1667, 0.2085], ["C", 0.1667, 0.6667, 0.2215], ["C", 0.3333, 0.0, 0.2215], ["C", 0.1667, 0.1667, 0.2215], ["C", 0.3333, 0.5, 0.2215], ["C", 0.5, 0.8333, 0.2215], ["C", 0.5, 0.3333, 0.2215], ["C", 0.6667, 0.6667, 0.2215], ["C", 0.8333, 0.0, 0.2215], ["C", 0.6667, 0.1667, 0.2215], ["C", 0.8333, 0.5, 0.2215], ["C", 0.0, 0.8333, 0.2215], ["C", 0.0, 0.3333, 0.2215], ["H", 0.1667, 0.6667, 0.2437], ["H", 0.3333, 0.0, 0.2437], ["H", 0.1667, 0.1667, 0.2437], ["H", 0.3333, 0.5, 0.2437], ["H", 0.5, 0.8333, 0.2437], ["H", 0.5, 0.3333, 0.2437], ["H", 0.6667, 0.6667, 0.2437], ["H", 0.8333, 0.0, 0.2437], ["H", 0.6667, 0.1667, 0.2437], ["H", 0.8333, 0.5, 0.2437], ["H", 0.0, 0.8333, 0.2437], ["H", 0.0, 0.3333, 0.2437], ["B", 0.7747, 0.6683, 0.6283], ["B", 0.2397, 0.2277, 0.8922], ["B", 0.1652, 0.3852, 0.861], ["O", 0.0094, 0.5032, 0.7148], ["B", 0.1654, 0.7836, 0.7663], ["O", 0.848, 0.4225, 0.6371], ["O", 0.5289, 0.0118, 0.5973], ["O", 0.7866, 0.9697, 0.6731], ["O", 0.3718, 0.7151, 0.7939], ["B", 0.9867, 0.1738, 0.7642], ["O", 0.714, 0.1439, 0.8182], ["O", 0.1895, 0.2604, 0.8666], ["O", 0.8385, 0.4893, 0.9277], ["O", 0.6204, 0.0468, 0.7641], ["O", 0.7789, 0.7615, 0.6458], ["O", 0.6728, 0.3481, 0.6002], ["O", 0.9135, 0.5319, 0.8582], ["O", 0.4621, 0.9384, 0.6732], ["O", 0.1546, 0.6593, 0.873], ["O", 0.2595, 0.4297, 0.7791], ["O", 0.6728, 0.8985, 0.8174], ["Al", 0.1568, 0.1855, 0.9505], ["B", 0.8956, 0.7033, 0.7583], ["B", 0.3136, 0.1565, 0.8093], ["O", 0.8491, 0.4411, 0.813], ["Al", 0.0404, 0.3609, 0.7144], ["O", 0.36, 0.0036, 0.6368], ["B", 0.0696, 0.052, 0.626], ["O", 0.5241, 0.1835, 0.9174], ["O", 0.8744, 0.9859, 0.9124], ["B", 0.5201, 0.7645, 0.895], ["B", 0.3351, 0.5393, 0.7241], ["O", 0.7267, 0.5506, 0.8344], ["O", 0.4965, 0.0291, 0.9674], ["O", 0.9891, 0.2578, 0.7442], ["O", 0.275, 0.0097, 0.9243], ["O", 0.1837, 0.8666, 0.9655], ["O", 0.1599, 0.3316, 0.6007], ["O", 0.5114, 0.5257, 0.9655], ["O", 0.1755, 0.3333, 0.9677], ["O", 0.429, 0.6208, 0.7413], ["O", 0.1853, 0.0341, 0.8226], ["O", 0.9188, 0.6433, 0.7348], ["O", 0.4277, 0.1575, 0.799], ["O", 0.4848, 0.9591, 0.8111], ["B", 0.7851, 0.4459, 0.7879], ["Al", 0.6825, 0.7517, 0.6784], ["O", 0.6257, 0.8117, 0.6002], ["O", 0.6916, 0.0502, 0.9253], ["Al", 0.7502, 0.0294, 0.892], ["O", 0.8328, 0.7937, 0.7568], ["O", 0.1764, 0.2249, 0.9161], ["Al", 0.7284, 0.6498, 0.8058], ["O", 0.2952, 0.276, 0.8095], ["B", 0.7679, 0.8192, 0.7342], ["B", 0.863, 0.096, 0.6814], ["B", 0.4771, 0.0169, 0.65], ["O", 0.9551, 0.1069, 0.8285], ["Al", 0.616, 0.1418, 0.9421], ["B", 0.0889, 0.2878, 0.6256], ["O", 0.97, 0.4846, 0.9665], ["B", 0.2208, 0.3002, 0.7885], ["O", 0.7882, 0.157, 0.6018], ["Al", 0.8714, 0.6625, 0.9319], ["O", 0.5736, 0.6216, 0.7922], ["O", 0.276, 0.8673, 0.7842], ["O", 0.549, 0.6955, 0.9159], ["O", 0.3631, 0.6834, 0.6], ["B", 0.9663, 0.4271, 0.6248], ["B", 0.4917, 0.8281, 0.6683], ["B", 0.3788, 0.8394, 0.7962], ["B", 0.6492, 0.0952, 0.6134], ["O", 0.7074, 0.3247, 0.9643], ["O", 0.0321, 0.3637, 0.6378], ["Al", 0.8855, 0.2258, 0.8395], ["O", 0.077, 0.1702, 0.6389], ["O", 0.3481, 0.205, 0.6002], ["B", 0.7131, 0.0031, 0.7575], ["Al", 0.8068, 0.0034, 0.9466], ["O", 0.6953, 0.3269, 0.7747], ["Al", 0.5885, 0.1541, 0.7892], ["O", 0.6245, 0.8647, 0.8788], ["O", 0.9932, 0.0281, 0.9646], ["O", 0.2585, 0.5028, 0.8758], ["O", 0.0124, 0.501, 0.6005], ["O", 0.8916, 0.8307, 0.8121], ["B", 0.2266, 0.9472, 0.6258], ["B", 0.2627, 0.6347, 0.8797], ["B", 0.4218, 0.3361, 0.6139], ["O", 0.8266, 0.1516, 0.9677], ["B", 0.8433, 0.4352, 0.9523], ["O", 0.0013, 0.0103, 0.6008], ["O", 0.9413, 0.2251, 0.6898], ["B", 0.6249, 0.9909, 0.8177], ["O", 0.5652, 0.5483, 0.6734], ["O", 0.8507, 0.0601, 0.7742], ["O", 0.1329, 0.983, 0.638], ["O", 0.0877, 0.7329, 0.8321], ["O", 0.7039, 0.9067, 0.7385], ["O", 0.1592, 0.697, 0.7455], ["B", 0.2581, 0.9943, 0.9518], ["Al", 0.0694, 0.8481, 0.8103], ["B", 0.0531, 0.6409, 0.8539], ["O", 0.0465, 0.7976, 0.7737], ["O", 0.0119, 0.9732, 0.8741], ["O", 0.3619, 0.6783, 0.9656], ["O", 0.4919, 0.7945, 0.6401], ["O", 0.0985, 0.1755, 0.7785], ["O", 0.9292, 0.7954, 0.9089], ["Al", 0.0885, 0.0917, 0.8466], ["O", 0.8395, 0.6799, 0.966], ["Al", 0.4182, 0.5979, 0.7788], ["O", 0.3812, 0.7417, 0.892], ["B", 0.4935, 0.7634, 0.6138], ["B", 0.5546, 0.4657, 0.6534], ["Al", 0.5069, 0.6724, 0.95], ["B", 0.8257, 0.5092, 0.8357], ["B", 0.0252, 0.6111, 0.731], ["O", 0.2327, 0.4468, 0.7093], ["O", 0.6196, 0.1085, 0.6401], ["O", 0.3438, 0.1902, 0.8892], ["O", 0.7689, 0.7667, 0.7095], ["B", 0.9409, 0.9175, 0.8979], ["O", 0.824, 0.178, 0.8723], ["O", 0.2871, 0.13, 0.9659], ["O", 0.0667, 0.3731, 0.843], ["B", 0.387, 0.1306, 0.9102], ["O", 0.5231, 0.759, 0.6868], ["O", 0.673, 0.8397, 0.9658], ["O", 0.6903, 0.512, 0.6362], ["Al", 0.8483, 0.9658, 0.8058], ["O", 0.8343, 0.6791, 0.6024], ["O", 0.4427, 0.3405, 0.6418], ["O", 0.4795, 0.4677, 0.6], ["O", 0.1857, 0.8591, 0.6024], ["B", 0.7383, 0.4224, 0.6236], ["O", 0.8115, 0.5863, 0.7803]]}, "structure_after_r2scan": {"lattice_angstrom": [[9.228, 5.328, 0.0], [-9.228, 5.328, 0.0], [0.0, 0.0, 48.312]], "sites_fractional": [["Si", 0.0021, 0.4998, 0.5674], ["Si", 0.1704, 0.8376, 0.5689], ["Si", 0.9997, 1.0, 0.5676], ["Si", 0.1632, 0.3313, 0.5671], ["Si", 0.3368, 0.6682, 0.5667], ["Si", 0.3353, 0.1718, 0.5663], ["Si", 0.495, 0.4936, 0.5665], ["Si", 0.6582, 0.8279, 0.5672], ["Si", 0.5024, 0.0012, 0.5644], ["Si", 0.6675, 0.3348, 0.5659], ["Si", 0.8325, 0.668, 0.5687], ["Si", 0.8237, 0.1621, 0.5676], ["C", 0.168, 0.6686, 0.5555], ["C", 0.3337, 0.0027, 0.5546], ["C", 0.1655, 0.1663, 0.5541], ["C", 0.3304, 0.4979, 0.5541], ["C", 0.4986, 0.8331, 0.5523], ["C", 0.5017, 0.3335, 0.5529], ["C", 0.6641, 0.6636, 0.5551], ["C", 0.8296, 0.9969, 0.5556], ["C", 0.6665, 0.1697, 0.5526], ["C", 0.8355, 0.5028, 0.555], ["C", 0.0003, 0.8329, 0.5554], ["C", 0.995, 0.3292, 0.555], ["Si", 0.167, 0.6674, 0.5157], ["Si", 0.3329, 0.0004, 0.5152], ["Si", 0.1663, 0.1665, 0.5151], ["Si", 0.3327, 0.4995, 0.5151], ["Si", 0.4997, 0.833, 0.5144], ["Si", 0.5004, 0.3332, 0.5145], ["Si", 0.6663, 0.6659, 0.5155], ["Si", 0.8324, 0.9993, 0.5157], ["Si", 0.667, 0.1676, 0.5144], ["Si", 0.8339, 0.5008, 0.5155], ["Si", 0.0001, 0.8329, 0.5158], ["Si", 0.9986, 0.332, 0.5155], ["C", 0.1667, 0.5, 0.5022], ["C", 0.3333, 0.8333, 0.5022], ["C", 0.1667, 1.0, 0.5022], ["C", 0.3333, 0.3333, 0.5022], ["C", 0.5, 0.6667, 0.5022], ["C", 0.5, 0.1667, 0.5022], ["C", 0.6667, 0.5, 0.5022], ["C", 0.8333, 0.8333, 0.5022], ["C", 0.6667, 1.0, 0.5022], ["C", 0.8333, 0.3333, 0.5022], ["C", 0.0, 0.6667, 0.5022], ["C", 0.0, 0.1667, 0.5022], ["Si", 0.1667, 0.5, 0.463], ["Si", 0.3333, 0.8333, 0.463], ["Si", 0.1667, 1.0, 0.463], ["Si", 0.3333, 0.3333, 0.463], ["Si", 0.5, 0.6667, 0.463], ["Si", 0.5, 0.1667, 0.463], ["Si", 0.6667, 0.5, 0.463], ["Si", 0.8333, 0.8333, 0.463], ["Si", 0.6667, 1.0, 0.463], ["Si", 0.8333, 0.3333, 0.463], ["Si", 0.0, 0.6667, 0.463], ["Si", 0.0, 0.1667, 0.463], ["C", 0.1667, 0.6667, 0.4499], ["C", 0.3333, 0.0, 0.4499], ["C", 0.1667, 0.1667, 0.4499], ["C", 0.3333, 0.5, 0.4499], ["C", 0.5, 0.8333, 0.4499], ["C", 0.5, 0.3333, 0.4499], ["C", 0.6667, 0.6667, 0.4499], ["C", 0.8333, 0.0, 0.4499], ["C", 0.6667, 0.1667, 0.4499], ["C", 0.8333, 0.5, 0.4499], ["C", 0.0, 0.8333, 0.4499], ["C", 0.0, 0.3333, 0.4499], ["Si", 0.1667, 0.6667, 0.4109], ["Si", 0.3333, 0.0, 0.4109], ["Si", 0.1667, 0.1667, 0.4109], ["Si", 0.3333, 0.5, 0.4109], ["Si", 0.5, 0.8333, 0.4109], ["Si", 0.5, 0.3333, 0.4109], ["Si", 0.6667, 0.6667, 0.4109], ["Si", 0.8333, 0.0, 0.4109], ["Si", 0.6667, 0.1667, 0.4109], ["Si", 0.8333, 0.5, 0.4109], ["Si", 0.0, 0.8333, 0.4109], ["Si", 0.0, 0.3333, 0.4109], ["C", 1.0, 0.5, 0.398], ["C", 0.1667, 0.8333, 0.398], ["C", 0.0, 0.0, 0.398], ["C", 0.1667, 0.3333, 0.398], ["C", 0.3333, 0.6667, 0.398], ["C", 0.3333, 0.1667, 0.398], ["C", 0.5, 0.5, 0.398], ["C", 0.6667, 0.8333, 0.398], ["C", 0.5, 1.0, 0.398], ["C", 0.6667, 0.3333, 0.398], ["C", 0.8333, 0.6667, 0.398], ["C", 0.8333, 0.1667, 0.398], ["Si", 1.0, 0.5, 0.3588], ["Si", 0.1667, 0.8333, 0.3588], ["Si", 0.0, 0.0, 0.3588], ["Si", 0.1667, 0.3333, 0.3588], ["Si", 0.3333, 0.6667, 0.3588], ["Si", 0.3333, 0.1667, 0.3588], ["Si", 0.5, 0.5, 0.3588], ["Si", 0.6667, 0.8333, 0.3588], ["Si", 0.5, 1.0, 0.3588], ["Si", 0.6667, 0.3333, 0.3588], ["Si", 0.8333, 0.6667, 0.3588], ["Si", 0.8333, 0.1667, 0.3588], ["C", 0.1667, 0.6667, 0.3457], ["C", 0.3333, 0.0, 0.3457], ["C", 0.1667, 0.1667, 0.3457], ["C", 0.3333, 0.5, 0.3457], ["C", 0.5, 0.8333, 0.3457], ["C", 0.5, 0.3333, 0.3457], ["C", 0.6667, 0.6667, 0.3457], ["C", 0.8333, 0.0, 0.3457], ["C", 0.6667, 0.1667, 0.3457], ["C", 0.8333, 0.5, 0.3457], ["C", 0.0, 0.8333, 0.3457], ["C", 0.0, 0.3333, 0.3457], ["H", 0.1667, 0.6667, 0.3236], ["H", 0.3333, 0.0, 0.3236], ["H", 0.1667, 0.1667, 0.3236], ["H", 0.3333, 0.5, 0.3236], ["H", 0.5, 0.8333, 0.3236], ["H", 0.5, 0.3333, 0.3236], ["H", 0.6667, 0.6667, 0.3236], ["H", 0.8333, 0.0, 0.3236], ["H", 0.6667, 0.1667, 0.3236], ["H", 0.8333, 0.5, 0.3236], ["H", 0.0, 0.8333, 0.3236], ["H", 0.0, 0.3333, 0.3236], ["Si", 0.9969, 0.4971, 0.0001], ["Si", 0.1688, 0.8364, 0.9998], ["Si", 0.9983, 0.0035, 1.0], ["Si", 0.1698, 0.3366, 0.0005], ["Si", 0.3388, 0.668, 0.9984], ["Si", 0.3281, 0.1605, 0.0011], ["Si", 0.5013, 0.5016, 0.9991], ["Si", 0.6679, 0.8339, 0.0011], ["Si", 0.5004, 0.0027, 0.0008], ["Si", 0.6722, 0.3303, 0.0002], ["Si", 0.8329, 0.6684, 0.9997], ["Si", 0.832, 0.1644, 0.0008], ["C", 0.1673, 0.6665, 0.0108], ["C", 0.3329, 0.9992, 0.014], ["C", 0.1661, 0.1668, 0.0135], ["C", 0.3353, 0.5013, 0.0133], ["C", 0.5014, 0.8357, 0.013], ["C", 0.5006, 0.3304, 0.0104], ["C", 0.6673, 0.6669, 0.0134], ["C", 0.8335, 0.9995, 0.0137], ["C", 0.668, 0.1664, 0.0142], ["C", 0.8326, 0.501, 0.0131], ["C", 0.001, 0.836, 0.012], ["C", 0.0001, 0.3329, 0.0128], ["Si", 0.167, 0.6665, 0.0513], ["Si", 0.333, 0.9997, 0.0525], ["Si", 0.1662, 0.1663, 0.0523], ["Si", 0.3338, 0.5007, 0.0519], ["Si", 0.5001, 0.8335, 0.0519], ["Si", 0.5001, 0.3327, 0.0514], ["Si", 0.6665, 0.6667, 0.0521], ["Si", 0.8333, 0.9996, 0.0524], ["Si", 0.667, 0.1666, 0.0526], ["Si", 0.8328, 0.5, 0.0521], ["Si", 0.0001, 0.8341, 0.0517], ["Si", 1.0, 0.3333, 0.052], ["C", 0.1667, 0.5, 0.065], ["C", 0.3333, 0.8333, 0.065], ["C", 0.1667, 1.0, 0.065], ["C", 0.3333, 0.3333, 0.065], ["C", 0.5, 0.6667, 0.065], ["C", 0.5, 0.1667, 0.065], ["C", 0.6667, 0.5, 0.065], ["C", 0.8333, 0.8333, 0.065], ["C", 0.6667, 1.0, 0.065], ["C", 0.8333, 0.3333, 0.065], ["C", 0.0, 0.6667, 0.065], ["C", 0.0, 0.1667, 0.065], ["Si", 0.1667, 0.5, 0.1042], ["Si", 0.3333, 0.8333, 0.1042], ["Si", 0.1667, 1.0, 0.1042], ["Si", 0.3333, 0.3333, 0.1042], ["Si", 0.5, 0.6667, 0.1042], ["Si", 0.5, 0.1667, 0.1042], ["Si", 0.6667, 0.5, 0.1042], ["Si", 0.8333, 0.8333, 0.1042], ["Si", 0.6667, 1.0, 0.1042], ["Si", 0.8333, 0.3333, 0.1042], ["Si", 0.0, 0.6667, 0.1042], ["Si", 0.0, 0.1667, 0.1042], ["C", 0.1667, 0.6667, 0.1173], ["C", 0.3333, 0.0, 0.1173], ["C", 0.1667, 0.1667, 0.1173], ["C", 0.3333, 0.5, 0.1173], ["C", 0.5, 0.8333, 0.1173], ["C", 0.5, 0.3333, 0.1173], ["C", 0.6667, 0.6667, 0.1173], ["C", 0.8333, 0.0, 0.1173], ["C", 0.6667, 0.1667, 0.1173], ["C", 0.8333, 0.5, 0.1173], ["C", 0.0, 0.8333, 0.1173], ["C", 0.0, 0.3333, 0.1173], ["Si", 0.1667, 0.6667, 0.1564], ["Si", 0.3333, 0.0, 0.1564], ["Si", 0.1667, 0.1667, 0.1564], ["Si", 0.3333, 0.5, 0.1564], ["Si", 0.5, 0.8333, 0.1564], ["Si", 0.5, 0.3333, 0.1564], ["Si", 0.6667, 0.6667, 0.1564], ["Si", 0.8333, 0.0, 0.1564], ["Si", 0.6667, 0.1667, 0.1564], ["Si", 0.8333, 0.5, 0.1564], ["Si", 0.0, 0.8333, 0.1564], ["Si", 0.0, 0.3333, 0.1564], ["C", 1.0, 0.5, 0.1693], ["C", 0.1667, 0.8333, 0.1693], ["C", 0.0, 0.0, 0.1693], ["C", 0.1667, 0.3333, 0.1693], ["C", 0.3333, 0.6667, 0.1693], ["C", 0.3333, 0.1667, 0.1693], ["C", 0.5, 0.5, 0.1693], ["C", 0.6667, 0.8333, 0.1693], ["C", 0.5, 1.0, 0.1693], ["C", 0.6667, 0.3333, 0.1693], ["C", 0.8333, 0.6667, 0.1693], ["C", 0.8333, 0.1667, 0.1693], ["Si", 1.0, 0.5, 0.2085], ["Si", 0.1667, 0.8333, 0.2085], ["Si", 0.0, 0.0, 0.2085], ["Si", 0.1667, 0.3333, 0.2085], ["Si", 0.3333, 0.6667, 0.2085], ["Si", 0.3333, 0.1667, 0.2085], ["Si", 0.5, 0.5, 0.2085], ["Si", 0.6667, 0.8333, 0.2085], ["Si", 0.5, 1.0, 0.2085], ["Si", 0.6667, 0.3333, 0.2085], ["Si", 0.8333, 0.6667, 0.2085], ["Si", 0.8333, 0.1667, 0.2085], ["C", 0.1667, 0.6667, 0.2215], ["C", 0.3333, 0.0, 0.2215], ["C", 0.1667, 0.1667, 0.2215], ["C", 0.3333, 0.5, 0.2215], ["C", 0.5, 0.8333, 0.2215], ["C", 0.5, 0.3333, 0.2215], ["C", 0.6667, 0.6667, 0.2215], ["C", 0.8333, 0.0, 0.2215], ["C", 0.6667, 0.1667, 0.2215], ["C", 0.8333, 0.5, 0.2215], ["C", 0.0, 0.8333, 0.2215], ["C", 0.0, 0.3333, 0.2215], ["H", 0.1667, 0.6667, 0.2437], ["H", 0.3333, 0.0, 0.2437], ["H", 0.1667, 0.1667, 0.2437], ["H", 0.3333, 0.5, 0.2437], ["H", 0.5, 0.8333, 0.2437], ["H", 0.5, 0.3333, 0.2437], ["H", 0.6667, 0.6667, 0.2437], ["H", 0.8333, 0.0, 0.2437], ["H", 0.6667, 0.1667, 0.2437], ["H", 0.8333, 0.5, 0.2437], ["H", 0.0, 0.8333, 0.2437], ["H", 0.0, 0.3333, 0.2437], ["B", 0.7748, 0.6557, 0.6291], ["B", 0.2518, 0.2154, 0.892], ["B", 0.1727, 0.3637, 0.8606], ["O", 0.0203, 0.4501, 0.7207], ["B", 0.1522, 0.7124, 0.7752], ["O", 0.8448, 0.4098, 0.6367], ["O", 0.5281, 0.0082, 0.5974], ["O", 0.8349, 0.9355, 0.6825], ["O", 0.3891, 0.666, 0.7908], ["B", 0.986, 0.1087, 0.7657], ["O", 0.7008, 0.0768, 0.8219], ["O", 0.2002, 0.2414, 0.8661], ["O", 0.8296, 0.48, 0.9282], ["O", 0.6169, 0.9816, 0.7689], ["O", 0.7836, 0.7459, 0.6477], ["O", 0.668, 0.3364, 0.6002], ["O", 0.909, 0.4816, 0.8691], ["O", 0.4655, 0.9111, 0.6726], ["O", 0.151, 0.6226, 0.8828], ["O", 0.26, 0.3729, 0.7805], ["O", 0.6743, 0.8385, 0.8209], ["Al", 0.159, 0.1813, 0.9501], ["B", 0.8859, 0.6296, 0.7665], ["B", 0.3147, 0.0956, 0.8111], ["O", 0.8275, 0.3636, 0.8258], ["Al", 0.0566, 0.3128, 0.7183], ["O", 0.3597, 0.9856, 0.6386], ["B", 0.0748, 0.0479, 0.6258], ["O", 0.5408, 0.1802, 0.9186], ["O", 0.8822, 0.9792, 0.9134], ["B", 0.5352, 0.7486, 0.8953], ["B", 0.3561, 0.4678, 0.7285], ["O", 0.7299, 0.5066, 0.8441], ["O", 0.4964, 0.0248, 0.9678], ["O", 0.9858, 0.1872, 0.7449], ["O", 0.2919, 0.0054, 0.9251], ["O", 0.1863, 0.8636, 0.9658], ["O", 0.1613, 0.3283, 0.6007], ["O", 0.5113, 0.519, 0.966], ["O", 0.1755, 0.3281, 0.9673], ["O", 0.459, 0.5425, 0.7446], ["O", 0.1862, 0.987, 0.8262], ["O", 0.906, 0.5588, 0.7444], ["O", 0.423, 0.0831, 0.8012], ["O", 0.4718, 0.8784, 0.8192], ["B", 0.7815, 0.3822, 0.7986], ["Al", 0.7009, 0.7275, 0.6828], ["O", 0.6262, 0.8085, 0.6006], ["O", 0.6892, 0.031, 0.9251], ["Al", 0.7556, 0.0163, 0.8924], ["O", 0.8113, 0.7069, 0.7632], ["O", 0.1885, 0.2166, 0.9158], ["Al", 0.729, 0.6001, 0.8146], ["O", 0.3052, 0.2198, 0.8089], ["B", 0.7569, 0.7429, 0.7401], ["B", 0.9015, 0.0679, 0.6858], ["B", 0.4782, 0.9947, 0.6506], ["O", 0.9587, 0.0782, 0.8297], ["Al", 0.628, 0.1322, 0.9435], ["B", 0.0908, 0.2835, 0.6257], ["O", 0.9686, 0.4812, 0.9665], ["B", 0.2243, 0.2417, 0.789], ["O", 0.7883, 0.1516, 0.6017], ["Al", 0.8567, 0.6499, 0.9323], ["O", 0.5654, 0.5439, 0.8011], ["O", 0.252, 0.7822, 0.7958], ["O", 0.5683, 0.6869, 0.9169], ["O", 0.3637, 0.6792, 0.6], ["B", 0.9662, 0.4199, 0.6248], ["B", 0.5057, 0.8072, 0.6689], ["B", 0.3745, 0.7685, 0.8019], ["B", 0.6496, 0.0863, 0.6134], ["O", 0.7069, 0.3215, 0.9656], ["O", 0.0332, 0.358, 0.638], ["Al", 0.8838, 0.2058, 0.8396], ["O", 0.0803, 0.1654, 0.6385], ["O", 0.3471, 0.1991, 0.6002], ["B", 0.7061, 0.9325, 0.7625], ["Al", 0.8091, 0.9955, 0.9469], ["O", 0.7081, 0.2703, 0.7825], ["Al", 0.5905, 0.0925, 0.7932], ["O", 0.6374, 0.8493, 0.8786], ["O", 0.9926, 0.028, 0.965], ["O", 0.2692, 0.4828, 0.8749], ["O", 0.0135, 0.4978, 0.6009], ["O", 0.8928, 0.7842, 0.8181], ["B", 0.2311, 0.9404, 0.6262], ["B", 0.2696, 0.6081, 0.883], ["B", 0.4204, 0.3305, 0.6138], ["O", 0.813, 0.1428, 0.9672], ["B", 0.8398, 0.4306, 0.9529], ["O", 0.0037, 0.0041, 0.6009], ["O", 0.9713, 0.2038, 0.6895], ["B", 0.6172, 0.9235, 0.8229], ["O", 0.5693, 0.5275, 0.6758], ["O", 0.8515, 0.9986, 0.7769], ["O", 0.1404, 0.9816, 0.638], ["O", 0.0706, 0.6801, 0.8414], ["O", 0.6873, 0.8242, 0.7458], ["O", 0.1522, 0.6291, 0.7545], ["B", 0.266, 0.9912, 0.9522], ["Al", 0.0694, 0.7952, 0.8172], ["B", 0.0448, 0.5958, 0.864], ["O", 0.0373, 0.7359, 0.7803], ["O", 0.0233, 0.9633, 0.876], ["O", 0.3669, 0.6751, 0.9655], ["O", 0.4898, 0.7546, 0.6417], ["O", 0.1018, 0.1155, 0.7796], ["O", 0.9337, 0.7869, 0.9105], ["Al", 0.0977, 0.0696, 0.8472], ["O", 0.836, 0.6733, 0.9664], ["Al", 0.4293, 0.5344, 0.7821], ["O", 0.3943, 0.7194, 0.8925], ["B", 0.4933, 0.7486, 0.6144], ["B", 0.5538, 0.4521, 0.6542], ["Al", 0.5121, 0.6675, 0.9504], ["B", 0.8177, 0.4534, 0.8472], ["B", 0.0229, 0.5438, 0.7391], ["O", 0.2469, 0.3866, 0.7139], ["O", 0.6207, 0.0884, 0.6407], ["O", 0.3593, 0.1826, 0.8897], ["O", 0.7684, 0.7064, 0.7145], ["B", 0.9487, 0.9096, 0.8994], ["O", 0.831, 0.1647, 0.873], ["O", 0.2878, 0.1258, 0.966], ["O", 0.0718, 0.3484, 0.843], ["B", 0.4039, 0.1265, 0.9112], ["O", 0.5561, 0.76, 0.6884], ["O", 0.6749, 0.8344, 0.9663], ["O", 0.688, 0.4994, 0.6363], ["Al", 0.852, 0.9208, 0.8106], ["O", 0.8316, 0.6703, 0.6027], ["O", 0.4398, 0.3328, 0.6418], ["O", 0.4778, 0.4621, 0.6001], ["O", 0.1898, 0.8553, 0.6024], ["B", 0.7351, 0.4101, 0.6235], ["O", 0.8164, 0.5247, 0.7921]]}, "definitions": "The barrier for holes is the channel's valence edge less the insulator's, and that for electrons is the insulator's conduction edge less the channel's. By our own rule, the glass's valence edge passes over one filled level for every 20 anions, which in oxides usually puts it 0.2 to 0.7 eV under the highest, and with nitrogen can put it further. Its conduction edge passes over up to as many empty levels that are spread over fewer than ten atoms.", "run_times": ["r²SCAN and HSE06 on the channel's crystal (8 atoms): 8 s on 16 vCPUs (Intel Xeon).", "melt, quench and vibrations of the glass with PET-MAD, 6 runs (125 atoms): 2,327 to 3,425 s each on 4 vCPUs (AMD EPYC).", "r²SCAN relaxation of the glass in the DFT code, 6 runs (125 atoms): 206 to 721 s each on 16 vCPUs (AMD EPYC, Intel Xeon).", "levels of the glass in the DFT code, once with HSE06 and twice with dielectric-dependent PBE0, 6 runs (125 atoms): 221 to 334 s each on 16 vCPUs (AMD EPYC).", "melt and quench of the insulator on the channel with PET-MAD, 10 runs (305 atoms): 788 to 6,338 s each on 16 vCPUs (AMD EPYC, Intel Xeon).", "r²SCAN relaxation of the stack in the DFT code, 10 runs (401 atoms): 216 to 737 s each on 16 vCPUs (AMD EPYC, Intel Xeon)."]}